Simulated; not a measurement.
{"formula": "PmYbS3", "space_group": "Cmcm", "property": "magnetic ground state among collinear orders", "method": {"name": "r²SCAN", "program": "our DFT code", "known_error": "On compounds of Ce, Yb and the actinides in our tests, it told rightly whether a magnet has a net moment or is an antiferromagnet in 29 of 41, and gave moments to 30 of 43 that have no magnetic order. Its competing phases and elements may have used any of our builds. Put on one zero, their energies agreed within 0.13 meV per atom in nine of ten, but about one magnetic run in fifty ended in another state."}, "notes": ["The moments are spins alone, and a site's is that within a sphere whose radius is about 0.4 of its atom's shortest bond.", "The values with spin–orbit coupling rest on a further run, with no atom moved and the spins started along c. All the others leave it out. That run, and the one without it on the same k-points, are VASP's in r²SCAN, since our DFT code can't add it with our PAW files that hold 4f electrons in the core. VASP's hold them there too.", "Pm is calculated as trivalent, with its 4f electrons held in the core, so their moment and levels are left out. Its PAW file is pslibrary's, regenerated with an added f projector that was set by agreement with VASP.", "r²SCAN binds trivalent Yb too weakly, by about 0.6 eV for each Yb atom beyond its usual error, and divalent YbCl₂ by 0.4, in our tests against measurement. It also puts Yb's filled 4f levels too high, which narrows the gap of a compound of divalent Yb or closes it.", "The ground state's values with spin–orbit coupling are our DFT code's without it, plus the changes that VASP finds in r²SCAN, since our DFT code can't add it with our PAW files that hold 4f electrons in the core.", "r²SCAN can give a metal moments that are too large, or that the real one lacks, and can choose the wrong order."], "caution": "Some of these results are doubtful; see the notes after them.", "structure": {"cell": {"a": 3.872, "b": 12.571, "c": 9.479}, "sites": [["Pm", "4c", 0, 0.2524, 0.25], ["Yb", "4a", 0, 0, 0], ["S", "4c", 0, 0.9114, 0.25], ["S", "8f", 0, 0.3563, 0.5665]], "relaxed_in": "r²SCAN", "starting_structure": "a guess, made by putting other elements into another crystal's structure, and relaxing or resizing it with learned potentials"}, "values": {"magnetic_order_without_the_4f_moments_of_Pm": "antiferromagnetic", "kind_of_order_is_decided_in_this_method": true, "net_moment_without_the_4f_moments_of_Pm_μB_per_formula_unit": 0.0, "site_moments_without_the_4f_moments_of_Pm_μB": {"Yb": [0.72, -0.72]}, "with_spin_orbit": {"sizes_of_spin_moments_without_the_4f_moments_of_Pm_μB": {"Yb": 0.63}}, "without_it_on_the_same_k_points": {"sizes_of_spin_moments_without_the_4f_moments_of_Pm_μB": {"Yb": 0.72}}, "list_of_orders": [{"order": "spins opposed in all of the Yb–Yb pairs at 3.87 Å, half at 4.74 Å and half at 6.58 Å", "energy_meV_per_magnetic_atom": -17.2}, {"order": "the ground state's order (spins opposed in all of the Yb–Yb pairs at 3.87 Å, all at 4.74 Å and half at 6.58 Å)", "energy_meV_per_magnetic_atom": -16.7}, {"order": "spins opposed in all of the Yb–Yb pairs at 3.87 Å, none at 4.74 Å and half at 6.58 Å", "energy_meV_per_magnetic_atom": -14.9}, {"order": "spins opposed in none of the Yb–Yb pairs at 3.87 Å, all at 4.74 Å and all at 6.58 Å", "energy_meV_per_magnetic_atom": -4.6}, {"order": "parallel spins", "energy_meV_per_magnetic_atom": 0}]}, "ground_state": {"method": "r²SCAN", "program": "our DFT code", "energy_above_hull_meV_per_atom": 21}, "notes_on_the_results": {"notes": ["By their coarse meshes of k-points, the list's energies can be several meV off.", "Spins are opposed in all of the Yb–Yb pairs at 3.87 Å and in all at 4.74 Å. The spins form alternating (112) layers, 2.9 Å apart.", "This is the lowest state found from ten collinear starts. The list's distances and energies, per Yb, are from rougher runs with fewer k-points, on the structure relaxed from parallel spins. With the full k-points, and relaxed only where that promised a gain, this state lies 17.5 meV per Yb below parallel spins. Relaxing this order promised next to no gain, so its structure is the one to which the parallel start relaxed. The order that is lowest in the list ends 0.1 meV per Yb above this one. The list leaves out further states, from −3.0 up.", "With an open 4f shell on Yb, the crystal may really have a gap: in our tests r²SCAN left none in NaYbS₂, to which HSE06 gave 2.2 eV.", "Spin–orbit coupling takes the ground state's density of states at the Fermi level from 0.15 to 0.25 per eV per atom."]}}